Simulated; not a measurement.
{"formula": "Ca", "space_group": "Fm-3m", "property": "sound speeds, the Debye temperature, and rough estimates of the thermal conductivity", "method": {"name": "Christoffel's equation for sound, starting from the crystal as relaxed in r²SCAN+D4", "program": "dft", "run_in": "r²SCAN+D4", "by_quantity": ["Debye temperature, longitudinal speed of sound, transverse speed of sound: r²SCAN+D4, from the elastic constants"], "in_general": "The elastic constants, from strained cells in the ground state's own method, give the speeds and the Debye temperature. Cahill's model gives the conductivity of a glass, and Slack's formula a rough one for the crystal, with no scattering calculated and the anharmonicity guessed from Poisson's ratio. In our test on 51 measured crystals, with r²SCAN's elastic constants, Slack's was typically off by a factor of 2.6, either way. The ground state's own program gives the stresses. Our own scripts fit the elastic constants to them, and apply the published formulas."}, "structure": {"cell": {"a": 5.547}, "sites": [["Ca", "4a", 0, 0, 0]], "relaxed_in": "r²SCAN+D4", "starting_structure": "a measured one from the Crystallography Open Database"}, "values": {"longitudinal_sound_speed_of_a_polycrystal_in_km/s": 4.51, "shear_sound_speed_of_a_polycrystal_in_km/s": 2.4, "Debye_mean_of_the_sound_speeds_in_km/s": 2.57, "highest_sound_speed_in_any_direction_in_km/s": 5.16, "lowest_sound_speed_in_any_direction_in_km/s": 1.51, "acoustic_impedance_of_a_polycrystal_in_MRayl": 7.0, "Debye_temperature_from_the_elastic_constants_in_K": 219, "least_lattice_thermal_conductivity_at_300_K_by_Cahill's_model_in_W/(m_K)": 0.41, "lattice_thermal_conductivity_at_300_K_by_Slack's_formula_in_W/(m_K)": null}, "notes_on_the_results": {"notes": ["Sound, from the elastic constants by the DFT code's r²SCAN+D4: in a polycrystal 4.51 km/s lengthwise and 2.40 in shear, from a bulk modulus of 19.8 GPa, a shear modulus of 9.0 GPa and a density of 1.56 g/cm³. Its acoustic impedance is 7.0 MRayl.", "The three waves' speeds in km/s are 3.96, 3.24 and 3.24 along a. Over all directions they range from 1.51 to 5.16.", "Debye temperature: 219 K, from a mean speed of 2.57 km/s, which is over the single crystal's directions and weights the slowest waves most.", "Cahill's model gives 0.41 W/(m K) at 300 K for the conductivity that its lattice would have as a glass, which is roughly the least that it could have.", "In r²SCAN+D4 it is a metal, whose electrons carry and scatter heat, so Slack's estimate is left out.", "A scan of these strained cells with the program dftd4 found no sharp step in D4."]}, "run_times": {"this_calculation": ["r²SCAN+D4 relaxation in a fixed cell for the elastic constants, 2 runs (1 atom, 21×21×21 k-mesh, 1 step): 6 to 9 s each on 16 vCPUs.", "r²SCAN+D4 relaxation in a fixed cell for the elastic constants (1 atom, 21×21×21 k-mesh, 1 step): 3 s on 4 vCPUs (Intel Xeon).", "dftd4, D4 dispersion coefficients under strain (1 atom): 1 s on 4 vCPUs (AMD EPYC).", "Together these used 4.3 vCPU-minutes."]}}